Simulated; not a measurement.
{"formula": "Ce2Zn6Ge3", "space_group": "P-62m", "property": "magnetic moments under pressure", "method": {"name": "r²SCAN, from cells of slightly less and more volume with the shape and atoms relaxed, at 0 K", "program": "dft", "known_error": "In our tests of r²SCAN on three strongly magnetic metals, the net moment's fall with pressure was within 12% of the measured one in two of them, but three times too small in YFe₂, and in 29 crystals whose d ln m/d ln V was 1 or more, another meta-GGA found no magnetic order in half, and typically differed by a factor of two in the rest."}, "notes": ["The remaining notes are on the crystal's structure and ground state.", "r²SCAN leaves the 4f electron of trivalent Ce at the Fermi level, which can make an insulator a metal. A partly filled 4f shell has several states in r²SCAN, and a calculation can end in one that is up to 0.1 eV per atom above the lowest.", "r²SCAN can give a metal moments that are too large, or that the real one lacks, and can choose the wrong order."], "caution": "Some of these results are doubtful; see the notes after them.", "values": {"log_moment_slope_with_log_volume": null, "hydrostatic_bulk_modulus_GPa": null}, "structure": {"cell": {"a": 7.628, "c": 4.102}, "sites": [["Ce", "2c", "1/3", "2/3", 0], ["Zn", "3f", 0.1884, 0, 0], ["Zn", "3g", 0.7127, 0, 0.5], ["Ge", "3g", 0.3802, 0, 0.5]], "relaxed_in": "r²SCAN", "starting_structure": "a measured one from the Crystallography Open Database"}, "ground_state": {"method": "r²SCAN", "program": "dft", "energy_above_hull_meV_per_atom": 0, "magnetic_order": "antiferromagnetic", "kind_of_order_is_decided_in_this_method": false}, "notes_on_the_results": {"notes": ["Under pressure the cell's shape doesn't follow smoothly, so the numbers that follow may be far off, and don't count as results. With 2% less and more volume (steps of 0.02 in ln V), and the shape and atoms relaxed, in the same magnetic order, the pressure changes by +1.73 and −1.65 GPa, which is a bulk modulus of 84.6 GPa. Each 1% of volume changes a by 0.30% and c by 0.39%. The integral of the spin density's size, which is 0.21 μB per atom, changes by −0.85% when squeezed and by −2.42% when stretched. Those make no single slope, as where the spin state changes. The squeezed side alone gives a d ln m/d ln V of 0.43 and the stretched side −1.21, and neither counts as a result.", "Its elastic constants didn't settle whether the structure is mechanically stable, and these results are for it with its symmetry kept.", "The remaining notes are on the crystal's structure and ground state.", "The magnetic order is undecided, since the states that were compared may fill their orbitals differently.", "In its magnetic order, a distortion strains the crystal by up to 0.2%, which is averaged out in the structure that is given."]}, "run_times": {"this_property": ["r²SCAN relaxation in a fixed cell, 4 runs (22 atoms, 240 k-points, spin-polarised): from 9.4 min (3 steps) to 15 min (4 steps) on 16 vCPUs (AMD EPYC), summing to 51 min.", "r²SCAN relaxation in a fixed cell, 4 runs (22 atoms, 240 k-points, spin-polarised): from 12 min (5 steps) to 22 min (4 steps) on 32 vCPUs (AMD EPYC), summing to 65 min.", "r²SCAN relaxation in a fixed cell, with its SCF unconverged, 4 runs (22 atoms, 240 k-points, spin-polarised): 7.3 to 9.4 min each on 16 vCPUs (AMD EPYC), summing to 33 min.", "Together these used 57 vCPU-hours."]}}